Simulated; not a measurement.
{"formula": "CsKPbO3", "space_group": "C2/c", "property": "electric field gradients and quadrupole couplings", "method": {"name": "r²SCAN", "program": "dft", "known_error": "In our tests on 74 crystals, 83 quadrupole couplings of various elements lay typically 10% from the measured ones, and within 25% four times in five, though small ones can be far off."}, "notes": ["The gradients are for atoms at rest. Vzz is the tensor's principal value of largest size. A coupling is the size of eQVzz/h, for the isotope's tabulated quadrupole moment Q (Stone, IAEA, INDC(NDS)-0833, 2021). A site's number counts its element's sites in the structure's order.", "Spin–orbit coupling is left out, which can move the gradients at and beside Pb. In our tests it moved some heavy elements' by next to nothing, and Bi's in Bi₂Se₃ by over half.", "We haven't compared a gradient at Pb with measurement, so the known error doesn't cover it.", "The remaining notes are on the crystal's structure and ground state.", "The gap in r²SCAN is typically 20 to 30% too narrow, by our tests."], "caution": "Some of these results are doubtful; see the notes after them.", "structure": {"cell": {"a": 6.503, "b": 12.722, "c": 6.103, "beta": 100.03}, "sites": [["Cs", "4e", 0, 0.243, 0.25], ["K", "4e", 0, 0.9165, 0.25], ["Pb", "4e", 0, 0.5544, 0.25], ["O", "4e", 0, 0.7145, 0.25], ["O", "8f", 0.2074, 0.4661, 0.4921]], "relaxed_in": "r²SCAN", "starting_structure": "a guess, made by putting other elements into another crystal's structure, and relaxing or resizing it with learned potentials"}, "values": {"sites": {"Cs": {"Vzz_1e21_V_per_m2": 8.89, "asymmetry": 0.49, "isotope": "133Cs", "quadrupole_coupling_size_MHz": 0.737, "highest_NQR_line_MHz": 0.154}, "K": {"Vzz_1e21_V_per_m2": 1.97, "asymmetry": 0.66, "Vzz_axis": "at 90° to its shortest bond (to O)", "isotope": "39K", "quadrupole_coupling_size_MHz": 2.87, "highest_NQR_line_MHz": 1.54}, "Pb": {"Vzz_1e21_V_per_m2": -24.5, "asymmetry": 0.86}, "O1": {"Vzz_1e21_V_per_m2": 14.8, "asymmetry": 0.16, "isotope": "17O", "quadrupole_coupling_size_MHz": 9.17, "highest_NQR_line_MHz": 2.74}, "O2": {"Vzz_1e21_V_per_m2": 8.74, "asymmetry": 0.84, "isotope": "17O", "quadrupole_coupling_size_MHz": 5.41, "highest_NQR_line_MHz": 1.47}}}, "ground_state": {"method": "r²SCAN", "program": "dft", "energy_above_hull_meV_per_atom": 0, "magnetic_order": "none"}, "notes_on_the_results": {"notes": ["Where the asymmetry is near 1, Vzz's sign and axis say little.", "The remaining notes are on the crystal's structure and ground state.", "Learned potentials relaxed some other structures of this formula and put them higher, and DFT didn't calculate them, so one may still be lower."]}, "run_times": {"this_property": ["r²SCAN single point with electric field gradients (12 atoms, 160 k-points): 29 s on 4 vCPUs (Intel Xeon)."]}}